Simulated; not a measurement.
{"material": "amorphous SiO₂/largely crystalline HfO₂ with an oxide layer of 50% Ra and 50% Yb", "family": "dipole layers between amorphous silica and largely crystalline hafnia", "design": {"dopant": "Yb", "codopant": "Ra", "share": 50}, "added_cations_1e14_per_cm2": {"Ra": 3.63, "Yb": 3.63}, "method": "Learned potentials made this structure. NEP89 quenched the two films, and PET-MAD relaxed them, and then, with every mass set to 25 u, melted the middle of the stack at 5000 K, held it at 3200 K for 4.5 ps, cooled it to 1400 K in 9 ps and then to 100 K, and relaxed it. r²SCAN in VASP at 420 eV (PAW, Γ point, dipole correction) then relaxed it for up to 12 steps, towards 0.12 eV/Å. Atoms tagged 0 stayed where the potentials put them, and those tagged 2 moved as one body. A threshold shift is the vacuum step of a blank, which is the same stack with a layer of HfO₂, less this stack's. The learned potential is poor for open 4f shells, so it melted Lu in place of Yb, and only the DFT relaxation tells the two apart. There Yb is trivalent, with its 4f electrons held in the core, so their levels are left out of the gap. Our DFT code has no PAW file of Eu, Gd or Yb with 4f in the core, so VASP calculated these cells. The undoped ones are our DFT code's.", "check_against_measurements": "This method missed its check: for six elements, differences between mean shifts were 0.32 V off, where 0.25 was allowed and predicting no change gives 0.44. That supports a large change's direction, and not its size. The other quantities are unchecked. No measured shift was compared for Ra. No measured shift was compared for Yb.", "limits": "There is no silicon channel, gate metal or fixed charge, and the layer was put at the interface by hand. The potentials have no explicit long-range electrostatics. PET-MAD's energies favour large dipoles more than r²SCAN's do, so it probably exaggerates differences between layers. The slab's free faces can set its gap. The melt's height is fixed by an assumed volume for each oxide, which the added thickness mostly repeats.", "note": "This is one small glass. Its step scatters from glass to glass by 0.6 to 1.2 V, depending on the layer, so only the mean of many is a prediction. A state's shares are of its weight inside VASP's PAW spheres, and another division would give other shares.", "zero_of_the_shifts": "The blank only adds HfO₂ to HfO₂, which should shift nothing, yet its vacuum step lies 0.26 ± 0.05 V from that of the stack with no layer, for an unknown cause. So the zero of these shifts is unsure by about that much, and those from the blank were mostly more negative than the measured ones.", "threshold_shift_of_all_cells_V": {"mean": -0.791, "standard_error": 0.085, "cells": 128, "mean_from_the_stack_with_no_layer": -0.526}, "r2SCAN": {"vacuum_step_hafnia_less_silica_eV": -0.98, "slab_gap_eV": 3.925, "highest_filled_state_shares": {"O": 0.93, "Si": 0.0, "Hf": 0.07, "Yb": 0.0, "Ra": 0.01}, "lowest_empty_state_shares": {"O": 0.36, "Si": 0.05, "Hf": 0.08, "Yb": 0.38, "Ra": 0.12}, "threshold_shift_V": -0.647, "largest_force_left_eV_per_angstrom": 1.053, "dopants": {"Ra": {"effective_coordination_number": 5.2, "oxygen_bond_angstrom": 2.78, "share_of_its_oxygens_on_Si": 0.45, "share_of_its_oxygens_on_Hf": 0.7}, "Yb": {"effective_coordination_number": 4.44, "oxygen_bond_angstrom": 2.134, "share_of_its_oxygens_on_Si": 0.67, "share_of_its_oxygens_on_Hf": 0.4}}, "Si_O_Si_bridges": 40, "oxygens_on_one_Si": 16, "O_O_bonds": 0}, "structure_from_the_learned_potentials": {"cell_angstrom": [10.5, 10.5, 30.0], "elements": "O O O Si O Si Si Si O O O O O O Si O Si Si O O O O O O Si O Si O O Si Si Si O Si O O O Si Si O O O O O O O O Si O O O Si O Si O O O O O O Si O Si O Si O Si O Si O Si O O O O O O O Hf O O O O O O Hf Hf Hf O Hf O Hf O O Hf O O O O O O O O O O Hf O O Hf O O O O Hf O Hf Hf O O O O Hf O Hf O O Hf O O O Hf Hf O O Hf Hf Hf Hf O Hf Hf O O Hf Yb O Ra O O Yb O Yb Ra O Ra Yb O Ra O O O O", "tags": "101000111111111001111000110001010101111100111011101011100000001001110000112112112122122211111222121211211222112211112222212112211111212222212221111111111111111111", "positions_angstrom": [[4.287, 8.923, 11.638], [4.009, 0.845, 5.959], [2.303, 2.201, 10.137], [4.506, 9.771, 6.074], [3.148, 3.468, 6.426], [2.521, 4.906, 7.023], [3.35, 5.082, 9.983], [9.02, 2.953, 9.469], [2.904, 5.341, 18.574], [9.912, 5.349, 11.159], [1.086, 0.831, 12.023], [0.22, 8.916, 12.548], [1.771, 4.966, 10.319], [7.067, 0.336, 14.914], [5.595, 10.384, 15.786], [4.399, 2.02, 8.319], [7.486, 9.611, 6.266], [3.895, 2.28, 9.862], [4.279, 0.501, 15.142], [4.426, 1.113, 10.82], [8.23, 1.707, 13.002], [7.993, 0.663, 6.124], [10.472, 0.589, 6.509], [8.596, 8.468, 5.851], [5.114, 10.266, 11.284], [7.206, 5.911, 11.229], [9.773, 7.464, 6.407], [3.448, 8.718, 5.363], [9.188, 4.302, 8.536], [3.522, 5.794, 17.12], [3.411, 1.947, 7.022], [8.553, 5.663, 11.995], [0.634, 7.739, 5.518], [1.102, 2.201, 11.19], [2.069, 1.305, 7.68], [10.429, 6.867, 15.703], [1.378, 6.011, 12.804], [7.384, 0.32, 13.303], [0.892, 4.942, 11.642], [7.842, 3.027, 10.607], [2.666, 6.396, 6.315], [0.243, 10.16, 8.904], [9.222, 8.524, 10.459], [4.269, 3.785, 10.342], [1.115, 3.45, 12.289], [9.349, 5.873, 6.334], [6.081, 9.721, 10.089], [0.976, 10.237, 13.223], [1.286, 8.035, 10.121], [8.902, 1.745, 8.402], [6.034, 3.181, 12.679], [9.834, 4.478, 7.048], [3.799, 6.307, 10.95], [7.522, 3.097, 12.225], [10.305, 2.529, 10.334], [1.863, 9.152, 7.203], [10.144, 7.732, 7.984], [6.03, 9.548, 5.493], [9.42, 3.087, 6.243], [0.948, 4.583, 7.197], [9.185, 1.55, 6.802], [3.348, 5.159, 8.38], [9.244, 8.502, 12.078], [7.209, 9.273, 7.828], [2.166, 7.961, 6.089], [4.752, 4.739, 17.087], [10.494, 8.583, 9.345], [8.438, 4.309, 12.928], [1.078, 0.036, 7.564], [4.611, 9.432, 7.672], [5.838, 8.989, 8.626], [5.655, 7.423, 9.015], [0.185, 3.853, 15.303], [0.198, 0.339, 14.48], [1.832, 4.371, 24.585], [3.333, 4.348, 20.741], [0.788, 7.932, 21.054], [4.27, 0.862, 24.635], [4.798, 0.852, 19.274], [7.824, 2.978, 15.978], [1.867, 2.624, 22.628], [9.58, 1.012, 17.007], [1.83, 0.871, 24.581], [7.083, 7.865, 24.586], [0.716, 0.772, 20.904], [5.708, 4.365, 23.112], [0.46, 4.367, 23.109], [8.376, 6.114, 24.209], [3.342, 0.822, 20.78], [2.161, 2.623, 20.479], [8.453, 4.564, 20.314], [4.712, 4.289, 19.226], [3.225, 7.743, 20.371], [4.273, 4.364, 24.636], [5.708, 0.863, 23.113], [9.521, 0.866, 24.637], [8.799, 9.756, 19.223], [1.869, 9.615, 22.627], [0.659, 6.494, 18.983], [9.524, 4.366, 24.635], [8.708, 1.946, 19.439], [3.702, 2.512, 18.936], [9.839, 2.618, 22.819], [1.038, 2.354, 18.811], [8.519, 7.838, 20.994], [8.374, 9.613, 24.211], [9.844, 9.619, 22.822], [4.591, 2.613, 22.822], [9.933, 7.974, 19.539], [5.974, 4.397, 20.963], [7.118, 6.116, 22.626], [9.842, 6.116, 22.816], [2.329, 9.42, 13.518], [7.309, 6.215, 20.417], [0.852, 9.487, 18.872], [0.927, 5.558, 14.808], [8.373, 2.616, 24.212], [4.593, 9.612, 22.819], [7.119, 9.61, 22.628], [7.083, 4.368, 24.582], [1.832, 7.864, 24.579], [10.31, 0.807, 18.949], [1.869, 6.112, 22.623], [4.728, 7.985, 19.077], [5.719, 6.178, 19.091], [4.593, 6.113, 22.819], [0.457, 0.869, 23.112], [8.223, 9.522, 12.833], [6.229, 0.872, 20.862], [8.423, 6.858, 18.657], [2.18, 9.607, 20.495], [7.412, 2.913, 20.611], [9.524, 7.864, 24.632], [6.059, 9.518, 18.998], [0.46, 7.865, 23.107], [5.711, 7.863, 23.112], [3.124, 6.113, 24.208], [3.123, 2.615, 24.21], [4.273, 7.863, 24.636], [1.963, 5.97, 20.458], [3.124, 9.612, 24.21], [7.116, 2.614, 22.629], [7.08, 0.864, 24.582], [7.289, 9.479, 20.574], [2.356, 7.921, 11.844], [5.952, 7.922, 20.952], [5.087, 3.119, 15.004], [2.645, 5.583, 15.765], [3.546, 9.793, 18.8], [7.583, 1.74, 17.54], [5.993, 0.214, 12.553], [9.543, 2.13, 15.051], [2.353, 9.438, 16.223], [6.242, 2.787, 18.938], [9.99, 4.488, 18.067], [5.664, 7.236, 10.961], [8.905, 7.066, 12.794], [8.284, 8.276, 16.352], [5.794, 8.834, 16.003], [3.832, 7.372, 17.321], [0.807, 4.314, 20.917], [5.74, 0.79, 17.183]]}, "structure_after_r2SCAN": {"cell_angstrom": [10.5, 10.5, 30.0], "elements": "O O O Si O Si Si Si O O O O O O Si O Si Si O O O O O O Si O Si O O Si Si Si O Si O O O Si Si O O O O O O O O Si O O O Si O Si O O O O O O Si O Si O Si O Si O Si O Si O O O O O O O Hf O O O O O O Hf Hf Hf O Hf O Hf O O Hf O O O O O O O O O O Hf O O Hf O O O O Hf O Hf Hf O O O O Hf O Hf O O Hf O O O Hf Hf O O Hf Hf Hf Hf O Hf Hf O O Hf Yb O Ra O O Yb O Yb Ra O Ra Yb O Ra O O O O", "tags": "101000111111111001111000110001010101111100111011101011100000001001110000112112112122122211111222121211211222112211112222212112211111212222212221111111111111111111", "positions_angstrom": [[4.459, 8.908, 11.66], [4.009, 0.845, 5.959], [2.412, 2.207, 10.163], [4.506, 9.771, 6.074], [3.148, 3.468, 6.426], [2.521, 4.906, 7.023], [3.448, 5.085, 9.979], [9.052, 2.954, 9.469], [3.57, 5.677, 18.439], [10.064, 5.391, 11.19], [1.114, 0.778, 11.89], [0.374, 8.88, 12.57], [1.891, 4.896, 10.359], [7.387, 0.253, 14.932], [6.098, 10.558, 16.027], [4.399, 2.02, 8.319], [7.486, 9.611, 6.266], [3.996, 2.28, 9.884], [4.719, 0.384, 15.317], [4.558, 1.12, 10.834], [8.393, 1.701, 12.948], [7.993, 0.663, 6.124], [10.472, 0.589, 6.509], [8.596, 8.468, 5.851], [5.263, 10.28, 11.319], [7.365, 5.967, 11.229], [9.773, 7.464, 6.407], [3.448, 8.718, 5.363], [9.188, 4.302, 8.536], [4.153, 6.213, 17.009], [3.411, 1.947, 7.022], [8.692, 5.663, 12.015], [0.634, 7.739, 5.518], [1.153, 2.19, 11.143], [2.069, 1.305, 7.68], [11.031, 7.099, 15.712], [1.617, 6.038, 12.759], [7.583, 0.321, 13.322], [1.024, 4.932, 11.684], [7.918, 3.034, 10.637], [2.666, 6.396, 6.315], [0.243, 10.16, 8.904], [9.335, 8.458, 10.498], [4.391, 3.798, 10.32], [1.147, 3.404, 12.302], [9.349, 5.873, 6.334], [6.15, 9.731, 10.06], [1.138, 10.256, 13.156], [1.389, 8.034, 10.039], [8.902, 1.745, 8.402], [6.173, 3.183, 12.785], [9.834, 4.478, 7.048], [3.899, 6.325, 10.93], [7.641, 3.067, 12.272], [10.398, 2.566, 10.252], [1.863, 9.152, 7.203], [10.144, 7.732, 7.984], [6.03, 9.548, 5.493], [9.42, 3.087, 6.243], [0.948, 4.583, 7.197], [9.185, 1.55, 6.802], [3.348, 5.159, 8.38], [9.388, 8.47, 12.118], [7.209, 9.273, 7.828], [2.166, 7.961, 6.089], [5.518, 5.314, 16.942], [10.548, 8.57, 9.338], [8.569, 4.307, 12.926], [1.078, 0.036, 7.564], [4.611, 9.432, 7.672], [5.838, 8.989, 8.626], [5.655, 7.423, 9.015], [0.714, 4.139, 15.232], [0.483, 0.472, 14.409], [2.677, 4.95, 24.457], [4.17, 4.958, 20.634], [1.582, 8.521, 20.928], [5.116, 1.44, 24.507], [5.545, 1.417, 19.246], [8.339, 3.082, 15.851], [2.712, 3.203, 22.501], [10.377, 1.579, 16.972], [2.676, 1.45, 24.454], [7.928, 8.444, 24.458], [1.51, 1.346, 20.815], [6.553, 4.944, 22.984], [1.305, 4.946, 22.982], [9.221, 6.693, 24.082], [4.111, 1.376, 20.694], [2.977, 3.22, 20.376], [9.216, 5.136, 20.23], [5.509, 4.846, 19.104], [4.022, 8.27, 20.139], [5.118, 4.942, 24.508], [6.553, 1.442, 22.985], [10.366, 1.445, 24.51], [9.596, 10.369, 19.214], [2.714, 10.194, 22.5], [1.464, 7.092, 18.872], [10.369, 4.944, 24.507], [9.499, 2.529, 19.343], [4.492, 3.088, 18.867], [10.684, 3.197, 22.692], [1.868, 2.884, 18.732], [9.315, 8.38, 20.878], [9.22, 10.192, 24.083], [10.69, 10.198, 22.694], [5.436, 3.192, 22.694], [10.691, 8.538, 19.405], [6.768, 4.98, 20.828], [7.963, 6.695, 22.498], [10.688, 6.695, 22.688], [2.525, 9.477, 13.383], [8.079, 6.791, 20.288], [1.621, 10.055, 18.782], [1.517, 5.803, 14.795], [9.218, 3.194, 24.085], [5.438, 10.191, 22.692], [7.964, 10.189, 22.501], [7.928, 4.946, 24.454], [2.678, 8.443, 24.451], [11.101, 1.375, 18.894], [2.714, 6.691, 22.495], [5.528, 8.612, 18.773], [6.484, 6.768, 18.91], [5.438, 6.692, 22.692], [1.302, 1.448, 22.984], [8.383, 9.502, 12.827], [7.031, 1.477, 20.813], [9.183, 7.371, 18.573], [2.98, 10.124, 20.358], [8.186, 3.482, 20.483], [10.37, 8.443, 24.504], [6.826, 10.223, 18.997], [1.305, 8.444, 22.979], [6.556, 8.442, 22.985], [3.969, 6.692, 24.08], [3.968, 3.194, 24.083], [5.118, 8.442, 24.508], [2.783, 6.556, 20.31], [3.969, 10.191, 24.082], [7.962, 3.193, 22.502], [7.925, 1.443, 24.454], [8.082, 10.047, 20.496], [2.47, 7.984, 11.75], [6.76, 8.479, 20.816], [5.372, 3.207, 15.194], [3.295, 5.863, 15.65], [4.308, 10.356, 18.7], [8.27, 1.973, 17.526], [6.182, 0.196, 12.562], [10.103, 2.368, 14.997], [2.576, 9.624, 16.184], [7.011, 3.288, 18.82], [10.822, 4.939, 18.114], [5.778, 7.227, 10.96], [9.035, 7.044, 12.875], [8.296, 7.343, 16.046], [6.401, 9.129, 16.66], [4.301, 7.799, 17.25], [1.637, 4.884, 20.796], [6.282, 1.294, 17.109]]}, "run_times": ["melt and quench of 2 cells with the learned potential PET-MAD, 64 runs (162 atoms): 2,057 to 6,083 s each on 4 vCPUs (AMD EPYC, Intel Xeon).", "r²SCAN relaxation in VASP, 128 runs (162 atoms): 1,213 to 7,098 s each on 16 vCPUs (AMD EPYC, Intel Xeon).", "HSE06 single point in VASP, 4 runs (162 atoms): 1,849 to 2,240 s each on 16 vCPUs (AMD EPYC, Intel Xeon)."]}